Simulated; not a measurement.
{"formula": "BaMg4Ga2", "space_group": "Cmmm", "property": "optical response and colour of a metal", "method": {"name": "r²SCAN", "program": "dft", "known_error": "In our tests on 21 metals, its reflectance near 633 nm missed the measured one by 4 percentage points in the median, but by 19 to 28 in copper, TiN and AuAl₂, and in an earlier test by 38 in VN."}, "notes": ["The spectrum is that of independent particles, without local fields or spin–orbit coupling. The free electrons' damping isn't calculated, but taken as 0.1 eV. The transitions between bands are smeared by 0.1 eV, and their lifetimes, which would smooth peaks and dips, are left out.", "A reflectance is a flat surface's at normal incidence, and the colour is that of its mirror reflection in daylight. They and ε are means over polarisations. The film is free-standing and has that mean ε, and the sunlight is AM1.5G. The sphere is far smaller than the wavelength, and a value for a range is a mean over photon energy. The dip is the lowest clear local minimum from 390 to 750 nm, and its place is only rough.", "The lowest plasmon is taken as the first energy at which ε₁ rises through zero with an ε₂ under 2, or under 5 if that zero is sharp. The strongest peak of energy loss can lie far higher. Over 8 eV ε₁ often grazes zero, so the plasmon can be many eV wide, and another zero could have counted. Its energy hasn't been tested against measurement."], "structure": {"cell": {"a": 4.699, "b": 15.766, "c": 4.713}, "sites": [["Ba", "2a", 0, 0, 0], ["Mg", "4i", 0, 0.3183, 0], ["Mg", "4j", 0, 0.1821, 0.5], ["Ga", "4j", 0, 0.416, 0.5]], "relaxed_in": "r²SCAN", "starting_structure": "a calculated one from the Alexandria database"}, "values": {"unscreened_plasma_energy_of_free_electrons_eV": 4.93, "least_unscreened_plasma_energy_over_polarisations_eV": 4.73, "polarisation_of_plasmon_and_onset": "none, as they are those of the mean ε", "lowest_plasmon_eV": 11.03, "interband_onset_eV": null, "reflectance_percent": {"450 nm": 60, "550 nm": 63, "633 nm": 63, "650 nm": 62}, "permittivity_at_633_nm": {"ε1": -8.0, "ε2": 22}, "dip_in_reflectance": {"wavelength_nm": 480, "reflectance_percent": 59}, "interband_ε2": {"0.5 eV": 49, "0.75 eV": 37, "1 eV": 27, "1.25 eV": 26, "1.5 eV": 23, "2 eV": 21, "3 eV": 12, "5 eV": 2.4}, "plasmonic_quality_−ε1/ε2_at_633_nm": 0.37, "colour_CIELAB": {"L*": 83, "a*": 1, "b*": 2, "C*": 2}, "sunlight_absorbed_by_an_opaque_piece_percent": 35, "daylight_through_a_10_nm_film_percent": 24, "width_of_hyperbolic_range_eV": 0.0, "absorption_of_a_small_sphere_in_water_um2_per_um3": {"400 to 700 nm": 16, "700 to 1350 nm": 5.4}, "mean_interband_ε2_from_800_to_2500_nm": 31}, "ground_state": {"method": "r²SCAN", "program": "dft", "energy_above_hull_meV_per_atom": 21, "magnetic_order": "none"}, "notes_on_the_results": {"notes": ["The free electrons' plasma energy is 4.93 eV (4.8 along a, 5.2 along b and 4.7 along c). With the transitions between bands, the lowest plasmon lies at 11.03 eV, where the mean ε₁ rises through zero and ε₂, with the free electrons' part, is 0.25.", "The mean ε₂ of the transitions between bands is already over 1 at 0.3 eV, the lowest energy that is looked at, so no onset is given. A clear window, in which it stays under 1 just above the plasmon, is looked for only where the plasmon lies under 5 eV.", "At 633 nm, depending on the polarisation, it reflects 63% along a, 68% along b and 59% along c, a contrast of 10 points by the unrounded values.", "The absorption of a small sphere of it in water has no strong, clear peak between 0.5 and 5 eV, but rises to 230 μm² per μm³ by 5 eV. The sphere's plasmon needs ε₁ near −3.5 and a small ε₂.", "From 1.08 eV to 1.25 eV, ε₁ is negative for one polarisation and positive for another. But to count as hyperbolic it has to be larger in size than ε₂ in both, and no such range is 0.05 eV wide. Within that stretch it comes nearest at 1.16 eV, where ε is 2.2 + 27i along a, −28 + 26i along b and −7.4 + 27i along c."]}, "run_times": {"this_property": ["r²SCAN single point with independent-particle optics (7 atoms, 336 k-points, 54 empty bands, k·p interpolation between the k-points): 16 min on 4 vCPUs (AMD EPYC)."]}}